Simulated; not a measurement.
{"formula": "CoGaSe3", "space_group": "Pnma", "property": "Bader charges", "method": {"name": "r²SCAN, with Bader's analysis of the density", "program": "our DFT code", "known_error": "In our tests on over 100 crystals, our DFT code's and VASP's mean charges of an element differed by 0.01 e in the median, and by about 0.3 e at most, in perchlorates, where our DFT code's match a calculation with all the electrons."}, "notes": ["Sites are numbered by element in the order of the structure's list, and are given only where an element's atoms differ by 0.05 e or more.", "A Bader charge is not an oxidation state: in a salt it's usually smaller, and in an alloy it also counts how the atoms share the space.", "Our own script averages the atoms' charges, and gives any maximum of the density on a bond between two like atoms of a non-metal or metalloid to those atoms."], "values": {"mean_charges_e": {"Co": 0.65, "Ga": 1.05, "Se": -0.56}, "charges_of_unlike_sites_e": {"Se1": -0.52, "Se2": -0.64, "Se3": -0.53}, "mean_basin_volumes_Å3": {"Co": 10.7, "Ga": 14.6, "Se": 28.4}}, "structure": {"cell": {"a": 10.051, "b": 3.666, "c": 12.174}, "sites": [["Co", "4c", 0.0917, 0.25, 0.1047], ["Ga", "4c", 0.2599, 0.25, 0.7925], ["Se", "4c", 0.0629, 0.25, 0.9091], ["Se", "4c", 0.0885, 0.25, 0.3078], ["Se", "4c", 0.2459, 0.25, 0.597]], "relaxed_in": "r²SCAN", "starting_structure": "a calculated one from the Alexandria database"}, "ground_state": {"method": "r²SCAN", "program": "our DFT code", "energy_above_hull_meV_per_atom": 48, "magnetic_order": "none"}, "notes_on_the_results": {"notes": ["The remaining notes are on the crystal's structure and ground state.", "At its size, the gap in r²SCAN is typically 20 to 40% too narrow, by our tests, and can be under half the real one."]}, "run_times": {"this_property": ["Our DFT code, r²SCAN single point with Bader charges (20 atoms, 80 k-points): 80 s on 4 vCPUs (AMD EPYC)."]}}